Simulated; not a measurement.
{"formula": "KNaNdNbO5", "space_group": "P4/nmm", "property": "band gap", "method": {"name": "HSE06, without phonons or spin–orbit coupling", "program": "our DFT code"}, "notes": ["Real 4f levels can lie within the gap, and absorb light below it.", "The remaining notes are on the crystal's structure and ground state.", "Nd is calculated as trivalent, with its 4f electrons held in the core, so their moment and levels are left out. Its PAW file is pslibrary's, regenerated with an added f projector that was set by agreement with VASP."], "structure": {"origin_choice": 2, "cell": {"a": 5.736, "c": 8.247}, "sites": [["K", "2a", 0.75, 0.25, 0], ["Na", "2c", 0.25, 0.25, 0.2413], ["Nd", "2b", 0.75, 0.25, 0.5], ["Nb", "2c", 0.25, 0.25, 0.7439], ["O", "2c", 0.25, 0.25, 0.9667], ["O", "8j", 0.0199, 0.0199, 0.6725]], "relaxed_in": "r²SCAN", "starting_structure": "a calculated one from the Materials Project"}, "values": {"band_gap_eV": 4.87, "gap_type": "direct", "valence_top_at": "Z", "conduction_bottom_at": "Z", "least_direct_gap_eV": 4.87}, "ground_state": {"method": "r²SCAN", "program": "our DFT code", "energy_above_hull_meV_per_atom": 0, "band_gap_eV": 3.84, "magnetic_order_without_4f_moments": "none"}, "notes_on_the_results": {"notes": ["The valence bands are as high at Γ, to within 0.01 eV."], "on_the_method": {"known_error": "In our tests on 35 oxides of early transition metals to which it gave over 4 eV, HSE06's gap was always wider than the measured one, mostly an edge of absorption, by 1.0 eV on average."}}, "run_times": {"this_property": ["Our DFT code, HSE06 single point (18 atoms, 32 k-points): 32 s on 16 vCPUs (AMD EPYC)."]}}